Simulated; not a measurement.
{"formula": "Ca2AgSbS4", "space_group": "Fmm2", "property": "orbital make-up of the electronic states", "method": {"name": "r²SCAN, with Löwdin's projections of the states", "program": "our DFT code", "known_error": "In our tests on 61 crystals, our DFT code and VASP agreed within 0.05 eV on a centre and 1 point on a share nine times in ten, but another choice of orbitals often changes a share by 10 to 60% of itself, and typically moves a centre by 0.1 eV, or by 0.3 for an early metal's d and 0.7 for a metal's p."}, "notes": ["Our DFT code projects the states on free atoms' orbitals, made orthogonal by Löwdin's method, and our own script averages over energy, so counts and shares are approximate.", "A shell's centre is the mean energy of the middle 80% of its filled states, over all its element's atoms, and its marks are the means around their 10% and 90% points. Its count includes its share of the bonds, so a formally empty shell has one too.", "Energies are from the valence-band top, and states are counted down to −12 eV, or −17 for Sb 5s, Sb 5p and S 3p. A shell may have gaps between its marks, so its centre is a mean and needn't be a level. Weight in a distant band can pull a mark far out, and the centre too.", "The shares of the highest filled and the lowest empty state are means over any states that are degenerate with them. Those within 0.3 eV can differ, since a flatter band nearby can outweigh that state.", "The rest of the states lies in shells that aren't named, such as most elements' outer s, or in no orbital, as between the atoms. Most metals' empty p shells aren't projected on, so their neighbours' counts and shares take in part of that weight.", "The empty d shell of Ca is projected on for the shares, and not for the counts.", "The d shell of Ca is wide enough to take in part of the neighbours' states, so its weight in the filled states can be too high.", "These states are calculated without spin–orbit coupling, which would split Sb 5p.", "The remaining notes are on the crystal's structure and ground state.", "r²SCAN puts Cu's and Ag's filled d levels too high, so such a compound's gap is typically 0.6 to 1.1 eV too narrow, and can close."], "values": {"filled_shells": {"Ag 4d": {"electrons_per_atom": 9.9, "centre_eV": -3.48, "lower_mark_eV": -4.5, "upper_mark_eV": -2.0}, "Sb 5s": {"electrons_per_atom": 1.8, "centre_eV": -8.89, "lower_mark_eV": -14.1, "upper_mark_eV": -1.8}, "Sb 5p": {"electrons_per_atom": 2.5, "centre_eV": null, "lower_mark_eV": null, "upper_mark_eV": -1.7}, "S 3p": {"electrons_per_atom": 5.1, "centre_eV": -3.07, "lower_mark_eV": -5.0, "upper_mark_eV": -1.5}}, "shares_within_0.3_eV_of_the_valence_band_top_percent": {"S 3p": 56, "Sb 5s": 13, "Sb 5p": 13, "Ag 4d": 12, "Ca 3d": 3, "the rest": 3}, "shares_within_0.3_eV_of_the_conduction_band_bottom_percent": {"Sb 5p": 57, "S 3p": 20, "Ca 3d": 4, "Sb 5s": 3, "Ag 4d": 2, "the rest": 15}, "shares_of_the_highest_filled_state_percent": {"S 3p": 55, "Sb 5p": 15, "Sb 5s": 14, "Ag 4d": 10, "Ca 3d": 3, "the rest": 2}, "shares_of_the_lowest_empty_state_percent": {"Sb 5p": 62, "S 3p": 17, "Ca 3d": 4, "Ag 4d": 3, "the rest": 13}}, "structure": {"cell": {"a": 7.994, "b": 11.362, "c": 8.059}, "sites": [["Ag", "4a", 0, 0, 0], ["Ca", "8b", 0.25, 0.25, 0.2162], ["Sb", "4a", 0, 0, 0.4883], ["S", "8c", 0, 0.2444, 0.4684], ["S", "8d", 0.2283, 0, 0.6943]], "relaxed_in": "r²SCAN", "starting_structure": "a calculated one from the Alexandria database"}, "ground_state": {"method": "r²SCAN", "program": "our DFT code", "energy_above_hull_meV_per_atom": 13, "magnetic_order": "none"}, "notes_on_the_results": {"notes": ["Part of Sb 5p lies far down, among the s bands, which pull its lower mark down to −12.9 eV, and can pull its centre too, which comes out at −5.14 eV, so neither is given as a value."]}, "run_times": {"this_property": ["Our DFT code, r²SCAN single point with density of states, 2 runs (8 atoms, 5×5×5 k-mesh, 11×11×11 k-mesh for the density of states): 19 to 20 s each on 16 vCPUs (AMD EPYC).", "Of these, the runs added for the analysis of the shells (methods run: r²SCAN) used 5.1 vCPU-minutes.", "Of these, the runs added for the analysis of the band edges (methods run: r²SCAN) used 5.3 vCPU-minutes.", "A calculation may also rest on runs that weren't added for it."]}}